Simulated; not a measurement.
{"material": "amorphous Ta₃₉La₃₃Hf₂₈ oxide", "nominal_atomic_percent": {"Hf": 9.24, "La": 10.89, "O": 67.0, "Ta": 12.87}, "how_its_cells_were_made": "The learned potential PET-MAD-S 1.6 cooled 6 melts of about 101 atoms (starting temperature 4400 to 4500 K) at 97 to 99 K/ps, with its pressure corrected to DFT's, to 45% of their starting temperature, and then to 300 K in a few ps. VASP, in r²SCAN+rVV10 without spin, then relaxed each glass's atoms and volume at 0 K. Springs kept the hot anions from pairing. So fast a quench leaves more disorder than a real glass has, and the composition may really crystallise or unmix.", "cell": "Number 5 of 6. One cell's values scatter about the glass's.", "atoms_in_the_cell": {"Hf": 9, "La": 11, "O": 67, "Ta": 13}, "structure": {"method": "A learned potential's quench, last relaxed in r²SCAN+rVV10 by our DFT code.", "cubic_cell_side_angstrom": 11.196, "positions_angstrom": {"Hf": [[5.41, 0.66, 9.04], [3.51, 3.12, 7.84], [10.21, 1.01, 4.54], [0.9, 1.15, 0.92], [10.35, 9.87, 10.0], [1.4, 0.54, 8.21], [1.59, 8.46, 8.32], [8.46, 3.8, 4.93], [6.75, 3.57, 9.87]], "La": [[6.89, 0.51, 5.52], [0.17, 3.62, 10.05], [0.61, 9.65, 2.93], [3.96, 3.67, 1.32], [0.27, 3.98, 6.73], [7.37, 8.39, 0.34], [3.41, 9.64, 11.13], [5.18, 5.99, 6.2], [9.83, 9.14, 6.2], [0.68, 4.0, 3.02], [4.07, 9.52, 5.95]], "O": [[2.13, 2.08, 6.63], [11.13, 8.08, 4.54], [8.54, 9.04, 9.57], [7.32, 4.98, 8.68], [6.44, 2.84, 5.22], [10.94, 10.09, 8.11], [0.13, 7.74, 9.8], [5.14, 4.26, 3.31], [7.61, 3.27, 0.7], [6.79, 1.42, 10.6], [1.32, 5.3, 5.05], [9.72, 5.36, 5.81], [1.06, 1.35, 10.14], [4.04, 3.88, 6.0], [7.17, 1.22, 7.98], [3.41, 1.1, 8.56], [10.2, 5.09, 8.45], [1.56, 8.19, 0.91], [10.98, 1.96, 8.07], [8.84, 2.82, 9.73], [5.68, 10.19, 4.16], [10.6, 3.08, 4.76], [5.29, 4.6, 10.8], [7.85, 0.42, 1.38], [8.43, 1.85, 4.17], [2.83, 5.13, 2.76], [0.63, 1.13, 3.18], [2.31, 7.73, 3.73], [2.09, 10.89, 1.34], [4.48, 0.71, 11.05], [0.64, 6.25, 2.02], [4.25, 5.25, 8.34], [10.29, 5.38, 0.23], [1.66, 3.05, 1.02], [5.59, 10.0, 1.43], [4.19, 7.93, 1.79], [1.46, 9.99, 9.81], [8.31, 7.45, 7.58], [3.08, 7.69, 9.45], [7.29, 5.21, 5.94], [6.09, 9.97, 9.79], [7.19, 8.1, 2.69], [7.65, 9.73, 6.66], [7.71, 6.06, 0.85], [5.72, 7.32, 10.26], [0.33, 7.49, 7.01], [5.55, 7.91, 7.52], [10.15, 2.61, 0.92], [9.85, 10.34, 4.02], [4.2, 1.09, 5.29], [10.38, 0.01, 0.54], [2.81, 7.53, 6.53], [5.47, 10.55, 7.47], [9.95, 8.48, 0.81], [3.09, 5.87, 0.27], [0.6, 0.45, 5.77], [2.29, 10.07, 7.34], [9.23, 0.41, 9.62], [4.97, 7.62, 4.54], [9.03, 4.6, 3.06], [1.94, 3.95, 8.65], [8.84, 3.23, 6.93], [5.25, 1.73, 2.47], [9.26, 0.56, 6.4], [2.5, 10.49, 4.28], [2.75, 2.61, 3.77], [5.3, 2.75, 8.78]], "Ta": [[8.75, 4.66, 1.24], [4.72, 2.92, 4.48], [8.66, 5.62, 7.43], [5.54, 8.65, 3.1], [11.14, 7.18, 0.38], [5.91, 0.64, 1.13], [2.6, 6.8, 2.05], [9.04, 1.64, 7.95], [1.33, 7.11, 5.36], [6.85, 9.03, 8.19], [8.85, 1.41, 0.08], [4.3, 6.21, 9.95], [2.22, 1.06, 4.84]]}}, "density": {"method": "The volume that VASP's r²SCAN+rVV10 gave after the learned potential's quench.", "known_error": "It was 4% from the measured density (root mean square) in 45 oxide glasses and dense films.", "g_per_cm3": 7.76}, "thermal_conductivity": {"method": "Calculated by the harmonic theory of Allen and Feldman, in r²SCAN+rVV10 without spin, by our plane-wave PAW DFT code. That relaxed the cell's atoms again at its volume, to 0.003 eV/Å, and found its force constants by perturbation theory, at 500 eV and Γ. They were interpolated to 4×4×4 wavevectors, with the long-ranged forces of the Born charges. A mode's diffusivity sums its couplings to the others by the heat flux, and we gave that sum's delta function a Gaussian's standard deviation of 1 meV, which is four spacings of the lower half of the modes. The modes have Bose–Einstein statistics, and the structure is frozen at every temperature. Anharmonicity, the long free paths of sound waves, any electrons' heat and a film's interfaces are left out.", "known_error": "It usually reads low, and it failed its check on films. For about 55 bulk oxide glasses at room temperature, it gave a median 0.8 of the measured value, and 0.65 to 1.1 for eight in ten. About a quarter of those were measured as diffusivities, which we multiplied by our own heat capacities. For 19 oxide and nitride films the median was 0.8 too, but that range was 0.5 to 1.6, and it predicted the changes between one laboratory's films no better than assuming none. In–Zn and In–Ga–Zn oxides read 0.45 to 0.75, and no oxide of Hf or Zr could be checked. Other temperatures are nearly unchecked, and the cold values can be much lower still, as Si₃N₄'s was at 100 K.", "at_300_k_w_per_m_k": 0.727, "along_x_y_and_z_at_300_k_w_per_m_k": [0.751, 0.724, 0.706], "by_temperature_w_per_m_k": {"100 K": 0.386, "150 K": 0.517, "200 K": 0.611, "250 K": 0.679, "300 K": 0.727, "400 K": 0.788, "500 K": 0.822, "600 K": 0.843}}, "dielectric_response": {"method": "Perturbation theory in r²SCAN+rVV10 by our DFT code, on a shifted 2×2×2 mesh, with the ions' part from the harmonic modes at Γ. One soft mode can dominate that part in a cell.", "known_error": "These weren't themselves checked against measurements. In 356 oxide cells both constants were a median 2% above those of a method in VASP, whose static constant erred by about 25% against measured oxides. That one was 1.6 to 1.8 times too high for five of nine films with much La or Zr, and only 0.4 to 0.6 of the four highest measured constants, those of Nb₂O₅, SrTa₂O₆, LaLuO₃ and a bismuth borate.", "electronic_dielectric_constant": 4.22, "static_dielectric_constant": 19.3, "mean_born_charges_e": {"Hf": 4.92, "La": 4.31, "O": -2.42, "Ta": 5.4}}, "run_times": ["r²SCAN+rVV10 relaxation, perturbation theory with a field and Allen–Feldman sums in our DFT code (100 atoms): 763 s on 16 vCPUs (AMD EPYC)."]}